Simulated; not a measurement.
{"formula": "SnSe2", "space_group": "P-3m1", "property": "shifts of the vibrations at Γ with pressure", "method": {"name": "harmonic modes at Γ, from force constants by displacements in r²SCAN+rVV10, in cells with 2% less and more volume, with the shape and atoms relaxed", "program": "The DFT code, with our own scripts for the modes and their slopes", "known_error": "In our tests on 14 insulators without moments, half of 62 measured slopes, all under 10 cm⁻¹ per GPa, were met within 0.4, and nine in ten within 1.1."}, "notes": ["A Grüneisen parameter is −d ln ν/d ln V, and a slope is that times the frequency over the bulk modulus, both at zero pressure and 0 K.", "In our tests, two codes' Grüneisen parameters differed by up to 0.15 for lines above 170 cm⁻¹, and mostly by up to 0.4 for those from 90 to 150, and none under 90 was compared. For a line near 90 cm⁻¹ that pressure softens fast, they were −5.9 and −4.4.", "Polar modes are taken at their transverse frequencies.", "The values leave out spin–orbit coupling."], "caution": "The crystal's structure or ground state is in some doubt; see the notes after the results.", "structure": {"cell": {"a": 3.825, "c": 6.233}, "sites": [["Sn", "1a", 0, 0, 0], ["Se", "2d", "1/3", "2/3", 0.2529]], "relaxed_in": "r²SCAN+rVV10", "starting_structure": "a measured one from the Crystallography Open Database"}, "values": {"highest_mode_slope_cm-1_per_GPa": 1.1, "highest_mode_gruneisen_parameter": 0.11, "least_gruneisen_parameter_of_modes_from_50_cm-1": 0.11, "modes": [{"frequency_cm-1": 122, "symmetry": "Eg", "allowed_in": "Raman", "gruneisen_parameter": 1.2, "slope_cm-1_per_GPa": 5.8, "kinetic_energy_and_motion": "Se 100%"}, {"frequency_cm-1": 147, "symmetry": "Eu", "allowed_in": "infrared", "gruneisen_parameter": 0.5, "slope_cm-1_per_GPa": 2.7, "kinetic_energy_and_motion": "Sn 57%, Se 43%; stretches Sn–Se"}, {"frequency_cm-1": 190, "symmetry": "A1g", "allowed_in": "Raman", "gruneisen_parameter": 0.48, "slope_cm-1_per_GPa": 3.6, "kinetic_energy_and_motion": "Se 100%"}, {"frequency_cm-1": 250, "symmetry": "A2u", "allowed_in": "infrared", "gruneisen_parameter": 0.11, "slope_cm-1_per_GPa": 1.1, "kinetic_energy_and_motion": "Sn 57%, Se 43%; stretches Sn–Se"}], "bulk_modulus_GPa": 25, "percent_change_of_axes_for_1_percent_of_volume": {"a": 0.1, "c": 0.8}}, "ground_state": {"method": "r²SCAN+rVV10", "program": "dft", "energy_above_hull_meV_per_atom": 0, "magnetic_order": "none"}, "notes_on_the_results": {"notes": ["A separate calculation of its harmonic spectrum, by frozen waves, found no imaginary mode at its own wavevectors.", "The remaining notes are on the crystal's structure and ground state.", "At its size, the gap in r²SCAN+rVV10 is typically 20 to 40% too narrow, by our tests, and can be under half the real one."]}, "run_times": {"this_property": ["r²SCAN+rVV10 relaxation in a fixed cell, 5 runs (3 atoms, 576 k-points): from 5 s (1 step) to 13 s (4 steps) on 4 vCPUs (AMD EPYC), summing to 42 s.", "r²SCAN+rVV10 finite-difference Γ-point phonons with their ground state, 3 runs (3 atoms, 320 k-points): 10 to 23 s each on 16 vCPUs (AMD EPYC), summing to 45 s.", "Together these used 15 vCPU-minutes."]}}